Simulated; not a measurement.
{"formula": "CoInUS3", "space_group": "Cmcm", "property": "magnetic ground state among collinear orders", "method": {"name": "r²SCAN", "program": "dft", "known_error": "On compounds of Ce, Yb and the actinides in our tests, it told rightly whether a magnet has a net moment or is an antiferromagnet in 29 of 41, and gave moments to 30 of 43 that have no magnetic order. Its competing phases and elements may have used any of our builds. Put on one zero, their energies agreed within 0.13 meV per atom in nine of ten, but about one magnetic run in fifty ended in another state."}, "notes": ["The moments are spins alone, and a site's is that within a sphere whose radius is about 0.4 of its atom's shortest bond.", "A label such as S1 counts that element's sites, in the structure's order.", "A partly filled 5f shell has several states in r²SCAN, and a calculation can end in one that is up to 0.1 eV per atom above the lowest, with another gap and another ranking of the magnetic orders. In our tests, r²SCAN's volumes for metals with moments on uranium ran from 4% too small to 7% too large.", "The moments on uranium are the spins alone, without the orbital moment, which opposes the spin and is usually as large or larger. The real moments on uranium, and their order, may be quite different, and in many such metals they vanish.", "The fillings of the 5f orbitals in these states weren't compared, so some of the difference between them may not be a coupling of the spins.", "Plain r²SCAN's moments in the antiferromagnetic metals that we tested were about right where the measured ones are large, but 1 to 2 μB too high where those are about 2 μB or less. Plain r²SCAN also gives moments, small or large, to many metals that have no magnetic order.", "Spin–orbit coupling, which is left out, splits the 5f bands of uranium, and DFT can miss strong correlation in them, so the real states at the Fermi level may be quite different."], "caution": "Some of these results are doubtful; see the notes after them.", "structure": {"cell": {"a": 3.894, "b": 14.028, "c": 10.356}, "sites": [["Co", "4c", 0, 0.4562, 0.25], ["In", "4c", 0, 0.7384, 0.25], ["U", "4a", 0, 0, 0], ["S", "4c", 0, 0.0562, 0.25], ["S", "8f", 0, 0.373, 0.0624]], "relaxed_in": "r²SCAN", "starting_structure": "a calculated one from the Alexandria database"}, "values": {"magnetic_order": "antiferromagnetic", "kind_of_order_is_decided_in_this_method": null, "net_moment_μB_per_formula_unit": 0.0, "site_moments_μB": {"Co": [1.9, -1.9], "U": [1.96, -1.96], "S1": [0.08, -0.08], "S2": [0.07, -0.07]}, "list_of_orders": [{"order": "the ground state's order (spins opposed in all of the Co–U pairs at 3.32 Å, none of the U–U pairs at 5.19 Å, none of the Co–U pairs at 6.79 Å and all of the Co–Co pairs at 7.21 Å)", "energy_meV_per_magnetic_atom": -45}, {"order": "Co opposed to U (spins opposed in all of the Co–U pairs at 3.32 Å, none of the U–U pairs at 5.19 Å, all of the Co–U pairs at 6.79 Å and none of the Co–Co pairs at 7.21 Å)", "energy_meV_per_magnetic_atom": -42}, {"order": "spins opposed in half of the Co–U pairs at 3.32 Å, none of the U–U pairs at 5.19 Å, half of the Co–U pairs at 6.79 Å and all of the Co–Co pairs at 7.21 Å", "energy_meV_per_magnetic_atom": -22}, {"order": "parallel spins", "energy_meV_per_magnetic_atom": 0}, {"order": "spins opposed in half of the Co–U pairs at 3.32 Å, all of the U–U pairs at 5.19 Å, half of the Co–U pairs at 6.79 Å and all of the Co–Co pairs at 7.21 Å", "energy_meV_per_magnetic_atom": 1.7}]}, "ground_state": {"method": "r²SCAN", "program": "dft", "energy_above_hull_meV_per_atom": null}, "notes_on_the_results": {"notes": ["By their coarse meshes of k-points, the list's energies can be several meV off.", "Spins are opposed in all of the Co–U pairs at 3.30 Å and in none of the Co–Co pairs at 3.89 Å. The spins form alternating (012) layers, 2.4 Å apart. The pairs that S bridges at over 140° are U–S–U at 5.18 Å (146°), all parallel.", "This is the lowest state found from 18 collinear starts. The list's distances and energies, per Co or U atom, are from rougher runs with fewer k-points, on the structure relaxed from parallel spins. With the two compared states relaxed and with the full k-points, this state lies 49 meV per Co or U atom below parallel spins. The list leaves out further states.", "Without a U, r²SCAN can turn an insulating sulfide or selenide with moments into a metal, as r²SCAN did GaV₄S₈ in our tests.", "The states in the list of orders may have different fillings of the f orbitals, and much of their differences in energy may not be a coupling of the spins.", "The magnetic order is undecided, since a ferrimagnet with next to no net moment, in which the Co spins oppose the U ones, is too close to rank with confidence.", "The d and f electrons can settle in several states here, and a plain start needn't reach the lowest. So after a first relaxation and search of the magnetic orders, the DFT code searched for it, on coarse settings and with no symmetry imposed. The r²SCAN structure and order were then found again, starting from that search's orbitals. A lower state may still exist, as in a larger cell. The starts and orders that this record tells of are the second search's. Each search of the orbitals was also tried with a negligible U, of 10⁻⁶ eV, which can change where it ends. The crystal isn't compared with competing phases, since their orbitals weren't searched in that way. The ground state wasn't run with spin–orbit coupling."]}}